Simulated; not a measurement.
{"formula": "La2NiSi", "space_group": "P2_1/m", "property": "relaxed structure and formation energy", "method": {"name": "r²SCAN", "program": "dft", "known_error": "On alloys and other crystals with few anions or none in our tests, it missed measured formation enthalpies by 0.05 eV per atom and volumes by 1.5% on average. Its competing phases and elements may have used any of our builds. Put on one zero, their energies agreed within 0.13 meV per atom in nine of ten, but about one magnetic run in fifty ended in another state."}, "notes": ["A learned potential took the relaxation's first steps, and DFT finished it. No distortion of lower symmetry was looked for, except any that an order of spins or orbitals brings, so the crystal may be unstable against one.", "The hull is built from a list of measured and predicted phases of these elements, in the same method. Most of those were relaxed by a learned potential and then loosely by DFT, which in a few left the potential's cell as it was.", "In our tests the cohesive energies of 22 transition metals missed by 0.4 eV per atom on average, and a compound carries its elements' errors in proportion.", "The states at the Fermi level are averaged over about 0.1 eV.", "A label such as La1 counts that element's sites, in the structure's order.", "The formation energy is relative to double hcp La, ferromagnetic fcc Ni and diamond Si."], "values": {"formation_energy_eV_per_atom": -0.563, "energy_above_hull_meV_per_atom": 40, "cohesive_energy_eV_per_atom": 4.86, "band_gap_eV": 0.0, "states_at_fermi_level_per_eV_per_atom": 0.76, "unenhanced_sommerfeld_coefficient_mJ_per_K2_per_mol_of_atoms": 1.8, "density_g_per_cm3": 6.03, "volume_Å3_per_atom": 25.09, "magnetic_order": "none", "dimensions_of_bonding": 3, "is_polar": false, "nearest_neighbours_Å": {"Ni–Si": 2.38, "La–Ni": 2.8}, "neighbours": {"La1": "3 Ni (1 at 2.85 and 2 at 3.24 Å), 4 Si (1 at 3.14, 2 at 3.15 and 1 at 3.18 Å) and 5 La (1 at 3.80, 2 at 3.82 and 2 at 3.94 Å)", "La2": "3 Ni (1 at 2.80 and 2 at 3.13 Å), 3 Si (1 at 3.08 and 2 at 3.19 Å) and 7 La (4 at 3.76, 1 at 3.80 and 2 at 3.94 Å)", "Ni": "2 Si at 2.38 Å (127° apart) and 6 La at 2.80 to 3.24 Å", "Si": "2 Ni at 2.38 Å (127° apart) and 7 La at 3.08 to 3.19 Å"}, "lowest_mixture_of_other_formulas": [{"formula": "La11Ni4Si6", "space_group": "C2/m", "share_of_atoms": 0.64, "formation_energy_eV_per_atom": -0.636, "structure_is_by_analogy": true}, {"formula": "La3Ni3Si2", "space_group": "Pnma", "share_of_atoms": 0.268, "formation_energy_eV_per_atom": -0.661, "structure_is_from": "Alexandria"}, {"formula": "La7Ni3", "space_group": "P6_3mc", "share_of_atoms": 0.091, "formation_energy_eV_per_atom": -0.2, "structure_is_from": "the Materials Project"}], "energy_above_that_mixture_meV_per_atom": 40}, "structure": {"cell": {"a": 6.039, "b": 4.266, "c": 8.308, "beta": 110.33}, "sites": [["La", "2e", 0.2217, 0.25, 0.4119], ["La", "2e", 0.2292, 0.25, 0.9562], ["Ni", "2e", 0.5265, 0.25, 0.7621], ["Si", "2e", 0.6604, 0.25, 0.2906]], "relaxed_in": "r²SCAN", "before_relaxation": {"source": "a calculated one from the Alexandria database", "space_group": "P2_1/m", "cell": {"a": 6.024, "b": 4.264, "c": 8.322, "beta": 111.15}, "sites": [["La", "2e", 0.2171, 0.25, 0.4111], ["La", "2e", 0.2264, 0.25, 0.9494], ["Ni", "2e", 0.5447, 0.25, 0.7649], ["Si", "2e", 0.6528, 0.25, 0.2906]]}}, "notes_on_the_results": {"notes": ["Another structure of this formula, one from Alexandria in space group Amm2, lies 7 meV per atom below the crystal. That structure has a formation energy of −0.569 eV per atom and 24.2 Å³ per atom, and is listed with 4 atoms in its primitive cell. On its own mesh of k-points, that structure's gap is zero in r²SCAN.", "No lower state came from starting with parallel or opposed spins."]}, "run_times": {"relaxation_and_ground_state": ["The learned potential PET-OMat, first guess at the structure, which DFT may not use (8 atoms): 12 s on 4 vCPUs (AMD EPYC).", "r²SCAN single point, 8 runs (8 atoms): from 10 s (168 k-points, light settings) to 62 s (168 k-points, spin-polarised, light settings) on 4 vCPUs (Intel Xeon), summing to 4.8 min.", "r²SCAN single point, 3 runs: from 17 s (8 atoms, 480 k-points) to 37 s (16 atoms, 84 k-points, spin-polarised, light settings) on 16 vCPUs, summing to 76 s.", "r²SCAN relaxation (8 atoms, 200 k-points, 6 steps): 19 s on 16 vCPUs (Intel Xeon).", "r²SCAN single point with band energies (8 atoms, 240 k-points, bands at 324 k-points): 16 s on 16 vCPUs (Intel Xeon).", "Together these used 50 vCPU-minutes."]}}